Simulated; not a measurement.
{"formula": "La5GaSn2", "space_group": "I4/mcm", "property": "electric field gradients and quadrupole couplings", "method": {"name": "r²SCAN", "program": "dft", "known_error": "In our tests on 74 crystals, none a known magnet or with a U, 83 quadrupole couplings lay typically 10% from the measured ones, but small ones can be far off, and in four salts with nearly degenerate d orbitals Fe's Mössbauer splittings were mostly 1.6 to 3 times too large."}, "notes": ["The gradients are for atoms at rest. Vzz is the tensor's principal value of largest size. A coupling is the size of eQVzz/h, for the isotope's tabulated quadrupole moment Q (Stone, IAEA, INDC(NDS)-0833, 2021). A site's number counts its element's sites in the structure's order.", "Spin–orbit coupling is left out, which can move the gradients at and beside Sn. In our tests it moved some heavy elements' by next to nothing, and Bi's in Bi₂Se₃ by over half.", "The gradients are those of the magnetic state, whose order, uneven filling of the orbitals or slight distortion can give a site a gradient or an asymmetry that the structure's symmetry forbids. Where it makes a site's atoms differ, the largest is given. An NQR line leaves out the hyperfine field of that order, which would split it.", "The remaining notes are on the crystal's structure and ground state.", "r²SCAN can give a metal moments that are too large, or that the real one lacks, and can choose the wrong order."], "caution": "Some of these results are doubtful; see the notes after them.", "structure": {"cell": {"a": 12.695, "c": 6.471}, "sites": [["La", "4b", 0, 0.5, 0.25], ["La", "16k", 0.081, 0.2098, 0], ["Ga", "4a", 0, 0, 0.25], ["Sn", "8h", 0.1604, 0.6604, 0]], "relaxed_in": "r²SCAN", "starting_structure": "a calculated one from the Alexandria database"}, "values": {"sites": {"La1": {"Vzz_1e21_V_per_m2": 20.9, "asymmetry": 0.0, "isotope": "139La", "quadrupole_coupling_size_MHz": 104, "highest_NQR_line_MHz": 22.3}, "La2": {"Vzz_1e21_V_per_m2": -5.62, "asymmetry": 0.55, "isotope": "139La", "quadrupole_coupling_size_MHz": 28.0, "highest_NQR_line_MHz": 5.81}, "Ga": {"Vzz_1e21_V_per_m2": 8.76, "asymmetry": 0.0, "Vzz_axis": "along c (towards a neighbouring Ga)", "isotope": "69Ga", "quadrupole_coupling_size_MHz": 36.2, "highest_NQR_line_MHz": 18.1}, "Sn": {"Vzz_1e21_V_per_m2": 8.8, "asymmetry": 0.87}}}, "ground_state": {"method": "r²SCAN", "program": "dft", "energy_above_hull_meV_per_atom": 5, "magnetic_order": "ferromagnetic"}, "notes_on_the_results": {"notes": ["By Löwdin's projections, Ga's p orbital along the axis of Vzz holds 0.63 electrons, and the two across it 0.88 each on average. These counts move charge from anions to cations, so they compare only between sites with like neighbours, and to about 0.03 electron. In our tests such counts followed large changes of a gradient, but not always those of about 10%.", "At La1, La2 and Sn, a coarser mesh of k-points may change the gradient by up to a quarter, or by 0.04 × 10²¹ V/m² where it is small.", "Where the asymmetry is near 1, Vzz's sign and axis say little."]}, "run_times": {"this_property": ["r²SCAN single point with electric field gradients, 2 runs (16 atoms, spin-polarised): 64 s (160 k-points) and 88 s (360 k-points) on 16 vCPUs (AMD EPYC).", "r²SCAN single point (16 atoms, 160 k-points, spin-polarised): 52 s on 16 vCPUs (AMD EPYC).", "Together these used 54 vCPU-minutes."]}}